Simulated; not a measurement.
{"formula": "Zr2CuAs", "space_group": "P2_1/m", "property": "relaxed structure and formation energy", "method": {"name": "r²SCAN", "program": "dft", "known_error": "On compounds other than oxides and halides in our tests, it missed measured formation enthalpies by 0.06 eV per atom and volumes by 1.6% on average. Its competing phases and elements may have used any of our builds. Put on one zero, their energies agreed within 0.13 meV per atom in nine of ten, but about one magnetic run in fifty ended in another state."}, "notes": ["A learned potential took the relaxation's first steps, and DFT finished it. No distortion of lower symmetry was looked for, except any that an order of spins or orbitals brings, so the crystal may be unstable against one.", "The hull is built from a list of measured and predicted phases of these elements, in the same method. Most of those were relaxed by a learned potential and then loosely by DFT, which in a few left the potential's cell as it was.", "In our tests the cohesive energies of 22 transition metals missed by 0.4 eV per atom on average, and a compound carries its elements' errors in proportion.", "The states at the Fermi level are averaged over about 0.1 eV.", "A label such as Zr1 counts that element's sites, in the structure's order.", "The formation energy is relative to ω-Zr (lower in r²SCAN than its usual form), fcc Cu and black As (not its usual form).", "Our list of phases has no other structure of this formula, so none was compared."], "values": {"formation_energy_eV_per_atom": -0.81, "energy_above_hull_meV_per_atom": 18, "cohesive_energy_eV_per_atom": 5.35, "band_gap_eV": 0.0, "states_at_fermi_level_per_eV_per_atom": 0.66, "unenhanced_sommerfeld_coefficient_mJ_per_K2_per_mol_of_atoms": 1.55, "density_g_per_cm3": 7.39, "volume_Å3_per_atom": 18.03, "magnetic_order": "none", "dimensions_of_bonding": 3, "is_polar": false, "nearest_neighbours_Å": {"Cu–As": 2.43, "Zr–Cu": 2.75}, "neighbours": {"Zr1": "4 Cu (2 at 2.75, 1 at 2.76 and 1 at 2.97 Å), 3 As (2 at 2.79 and 1 at 2.96 Å) and 10 Zr at 3.35 to 3.86 Å", "Zr2": "3 Cu (2 at 2.75 and 1 at 2.98 Å), 4 As (2 at 2.77, 1 at 2.79 and 1 at 2.92 Å) and 10 Zr at 3.40 to 3.86 Å", "Cu": "2 As at 2.43 Å (100° apart) and 7 Zr at 2.75 to 2.98 Å", "As": "2 Cu at 2.43 Å (100° apart) and 7 Zr at 2.77 to 2.96 Å"}, "shortest_distances_of_other_pairs_Å": {"Cu–Cu": 3.74}, "lowest_mixture_of_other_formulas": [{"formula": "Zr7As4", "space_group": "C2/m", "share_of_atoms": 0.62, "formation_energy_eV_per_atom": -1.126, "structure_is_from": "the Materials Project"}, {"formula": "Zr14Cu51", "space_group": "P-6", "share_of_atoms": 0.319, "formation_energy_eV_per_atom": -0.176, "structure_is_from": "the Materials Project"}, {"formula": "Zr3As2", "space_group": "Pnma", "share_of_atoms": 0.061, "formation_energy_eV_per_atom": -1.201, "structure_is_from": "the Materials Project"}], "energy_above_that_mixture_meV_per_atom": 18}, "structure": {"cell": {"a": 5.368, "b": 3.741, "c": 7.663, "beta": 110.41}, "sites": [["Zr", "2e", 0.206, 0.25, 0.4294], ["Zr", "2e", 0.2081, 0.25, 0.9258], ["Cu", "2e", 0.6569, 0.25, 0.289], ["As", "2e", 0.653, 0.25, 0.7893]], "relaxed_in": "r²SCAN", "before_relaxation": {"source": "a calculated one from the Alexandria database", "space_group": "P2_1/m", "cell": {"a": 5.396, "b": 3.772, "c": 7.677, "beta": 110.33}, "sites": [["Zr", "2e", 0.2052, 0.25, 0.4285], ["Zr", "2e", 0.207, 0.25, 0.9265], ["Cu", "2e", 0.6577, 0.25, 0.289], ["As", "2e", 0.6543, 0.25, 0.7894]]}}, "notes_on_the_results": {"notes": ["Through its 3 As, Zr1 shares edges with 3 Zr, and corners with 12 Zr (Zr–As–Zr 75 to 151°). Through its 4 As, Zr2 shares edges with 5 Zr, and corners with 14 Zr (Zr–As–Zr 75 to 151°). That count leaves out Cu.", "The relaxed crystal is itself among the listed phases, one from Alexandria.", "No lower state came from starting with parallel or opposed spins."]}, "run_times": {"relaxation_and_ground_state": ["The learned potential PET-MAD, first guess at the structure, which DFT may not use (8 atoms): 11 s on 4 vCPUs (AMD EPYC).", "r²SCAN single point, 10 runs (8 atoms): from 12 s (240 k-points, light settings) to 33 s (240 k-points, spin-polarised, light settings) on 4 vCPUs (AMD EPYC), summing to 3.4 min.", "r²SCAN single point, 3 runs: from 9 s (8 atoms, 630 k-points) to 16 s (16 atoms, 120 k-points, spin-polarised, light settings) on 16 vCPUs (AMD EPYC), summing to 40 s.", "r²SCAN relaxation (8 atoms, 270 k-points, 6 steps): 14 s on 16 vCPUs (AMD EPYC).", "r²SCAN single point with band energies (8 atoms, 320 k-points, bands at 416 k-points): 9 s on 16 vCPUs (AMD EPYC).", "Together these used 31 vCPU-minutes."]}}